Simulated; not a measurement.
{"formula": "Sr4Al6O12Te", "space_group": "I-43m", "property": "Seebeck coefficient against doping and temperature", "of": {"carriers": "holes"}, "method": {"name": "Boltzmann equation at a constant relaxation time, on r²SCAN's bands with spin–orbit coupling", "program": "The DFT code and BoltzTraP2 26.3.1"}, "notes": ["BoltzTraP2 interpolated the bands from 32 k-points that symmetry leaves distinct, and misses further points near the edges by about 1 meV.", "Each mass is that of one parabolic band with as many holes and the same conductivity or Seebeck coefficient.", "While one sign of carrier conducts, the coefficient depends on how the relaxation time changes with energy, and not on its length. The second set of values has scattering in proportion to the density of states, which in doped crystals missed measurements by more, nearly always falling short, and sometimes had the wrong sign.", "The highest power factor is sought among the dopings of 10¹⁷ to 10²¹ per cm³ that give the coefficient the carriers' own sign, and leave the Fermi level within 0.5 eV of the gap.", "Doping only moves the Fermi level in the static crystal's bands, which is crude at 10²¹ per cm³. Phonon drag and polarons are left out, and whether the crystal can be so doped or so heated isn't calculated.", "The remaining notes are on the crystal's structure and ground state.", "The gap in r²SCAN is typically 20 to 30% too narrow, by our tests.", "With spin–orbit coupling a gap in r²SCAN is usually too narrow, so it needn't be nearer the real one than the gap without."], "caution": "Some of these results are doubtful; see the notes after them.", "structure": {"cell": {"a": 9.393}, "sites": [["Sr", "8c", 0.2075, 0.2075, 0.2075], ["Al", "12d", 0.25, 0.5, 0], ["O", "24g", 0.1564, 0.1564, 0.4653], ["Te", "2a", 0, 0, 0]], "relaxed_in": "r²SCAN", "starting_structure": "a calculated one from the Materials Project"}, "values": {"net_doping_per_cm3": [1e+18, 1e+19, 1e+20, 1e+21], "seebeck_coefficient_microvolt_per_K": {"300 K": [762, 564, 365, 161], "600 K": [780, 581, 382, 176], "900 K": [784, 586, 387, 180]}, "seebeck_coefficient_with_scattering_by_density_of_states_microvolt_per_K": {"300 K": [761, 563, 366, 172], "600 K": [785, 587, 388, 182], "900 K": [789, 590, 391, 185]}, "conductivity_over_relaxation_time_1e18_per_ohm_m_s": {"300 K": [0.0028, 0.028, 0.28, 2.5], "600 K": [0.0018, 0.018, 0.18, 1.6], "900 K": [0.0013, 0.013, 0.13, 1.2]}, "fermi_level_below_the_valence_band_top_eV": {"300 K": [-0.18, -0.12, -0.06, 0.0], "600 K": [-0.41, -0.29, -0.17, -0.04], "900 K": [-0.64, -0.46, -0.28, -0.09]}, "conductivity_mass_in_electron_masses": {"300 K": [10, 10, 10, 11], "600 K": [16, 16, 16, 17], "900 K": [22, 22, 22, 24]}, "seebeck_mass_in_electron_masses": {"300 K": [8.0, 8.0, 7.9, 6.7], "600 K": [4.6, 4.6, 4.5, 3.9], "900 K": [3.2, 3.2, 3.1, 2.7]}, "highest_power_factor_over_relaxation_time_1e10_W_per_m_K2_s": {"300 K": 6.9, "600 K": 5.2, "900 K": 3.8}, "doping_at_that_power_factor_per_cm3": {"300 K": 7e+20, "600 K": 8e+20, "900 K": 8e+20}, "seebeck_coefficient_at_that_power_factor_microvolt_per_K": {"300 K": 199, "600 K": 201, "900 K": 205}, "gap_of_these_bands_eV": 3.1}, "ground_state": {"method": "r²SCAN", "program": "dft", "energy_above_hull_meV_per_atom": 0, "magnetic_order": "none"}, "notes_on_the_results": {"notes": ["The holes are so heavy that they may hop rather than move in bands, which the calculation assumes.", "The bands have a gap of 3.10 eV, against a gap of 3.28 eV without spin–orbit coupling.", "Within 0.3 eV of their top, the valence bands have maxima at Γ (one valley, shared by 2 bands)."], "on_the_method": {"known_error": "In our only tests with gaps over 1 eV in r²SCAN, on three oxides and TiCoSb, whose gaps reach 2.2 eV, it fell short of all 14 measured coefficients, typically by a third."}}, "run_times": {"this_property": ["r²SCAN+SOC single point with band energies, 3 runs (23 atoms, 3×3×3 k-mesh): from 20 s (bands at 8 k-points) to 47 s (bands at 38 k-points) on 16 vCPUs (AMD EPYC), summing to 88 s.", "BoltzTraP2, band interpolation and Boltzmann transport (23 atoms, 8 bands, 32 irreducible k-points): 4 s on 4 vCPUs (AMD EPYC).", "BoltzTraP2, band interpolation and search for valleys (23 atoms, 8 bands, 32 irreducible k-points): 2 s on 4 vCPUs (AMD EPYC).", "Together these used 24 vCPU-minutes."]}}